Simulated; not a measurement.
{"title": "The residual resistivity of amorphous Co50Ti50", "composition, at.%": {"Co": 50.0, "Ti": 50.0}, "series": ["The residual resistivity of amorphous Co–Ti"], "method": "The Kubo–Greenwood formula, summed by our own script on the levels and velocities of plane-wave PAW DFT in VASP 6.6.1, in PBEsol, r²SCAN and LDA, all on structures that PBEsol relaxed at 400 eV on 2×2×2 k-points. Each method has one self-consistent run on each cell, on 8 other inequivalent k-points, at 400 eV, with a Gaussian smearing of 0.1 eV and the PBE PAW datasets Ti_pv and Co. The moments are collinear and began parallel, but were free to turn over, and no other magnetic order was tried. Each spin's resistivity is fitted alone, and the two are combined in parallel, as if no spin flipped. PBEsol comes first, since r²SCAN tends to overestimate metals' moments. Since weak moments are easily lost, each run's charge first settled without spin, and moments of 0.8 μB on each Co then had 20 steps of plain mixing, before Pulay's. The atoms' relaxation lacked that care, and may have had smaller moments or none. A periodic cell conducts perfectly by itself, so each one's conductivity, as a mean over directions, was summed with an added scattering rate η of 0.1 to 0.5 eV (a Lorentzian's half width), and fitted to 1/(ρ + aη) + cη. The result is the cells' mean ρ, and the extrapolation is our own. The atoms are at rest, so it leaves out phonons, as well as grain boundaries, surfaces, spin–orbit coupling and localisation beyond the cell.", "structures found by": "Three glasses of 140 atoms in a cube were quenched on the learned potential PET-MAD-XS, which has no spin, with every mass set to 40 u. Each random packing was held at 3200 K for 4 ps, cooled to 960 K at a fixed volume, in 20 ps, and then further at zero pressure. The learned potential PET-MAD relaxed its atoms, and PBEsol then relaxed those and its volume. That is a far faster quench than any real one, and a deposited film may be less dense, differently ordered, partly crystalline or of several phases.", "our tests": "We haven't tested the size of the glass's cell, or the speed of its quench.", "lab check": "This method missed its lab check on glasses. r²SCAN (or PBEsol, for one with moments) was off by a factor of 1.5 on average, where our limit for passing is 1.35, against the measured resistivities of 14 amorphous alloys of transition metals with Si, Al or N. It was too low for 12 of them, and sevenfold too low for the richest in Si. It also put two of Ti with Si in the wrong order, among three pairs that differ only in composition. All were of two elements, only one had N, and none had Cu, Ru, Rh, Ir, B, C, O or two transition metals.", "doubts": ["Its moments began parallel, and its electrons' spins never flip. Unaligned moments or spin–orbit coupling could raise the value. r²SCAN tends to overestimate metals' moments."], "results": {"PBEsol": {"the residual resistivity, in µΩ·cm": 172, "the same from each cell alone, µΩ·cm": [167, 172, 177], "the same from η of 0.2 to 0.6 eV, µΩ·cm": 170, "the same for each spin alone, along the starting moments and against them, as a mean over the cells with spin, µΩ·cm": [340, 340]}, "r²SCAN": {"the residual resistivity, in µΩ·cm": 202, "the same from each cell alone, µΩ·cm": [195, 200, 211], "the same from η of 0.2 to 0.6 eV, µΩ·cm": 197, "the same for each spin alone, along the starting moments and against them, as a mean over the cells with spin, µΩ·cm": [390, 420]}, "LDA": {"the residual resistivity, in µΩ·cm": 168, "the same from each cell alone, µΩ·cm": [163, 169, 172], "the same from η of 0.2 to 0.6 eV, µΩ·cm": 166, "the same for each spin alone, along the starting moments and against them, as a mean over the cells with spin, µΩ·cm": [340, 340]}}, "the methods' range, as % of their mean": 19, "each element's rough share of the states at the Fermi level within the atoms' spheres, in PBEsol, %": {"Co": 55, "Ti": 45}, "the relaxed cells, in PBEsol": {"density, g/cm³": 6.85, "shortest and typical distance from an atom of the first element to the nearest of the second, Å": {"Co–Co": [2.22, 2.43], "Co–Ti": [2.11, 2.34], "Ti–Ti": [2.54, 2.76]}}, "the first cell": {"vectors, Å": [[12.183, 0.0, 0.0], [0.0, 12.183, 0.0], [0.0, 0.0, 12.183]]}, "run_times": ["melting and quenching, on the learned potential PET-MAD-XS, 3 runs (140 atoms): 663 to 1,022 s each on 4 vCPUs (AMD EPYC, Intel Xeon).", "relaxations with the learned potential PET-MAD, and not DFT, 3 runs (140 atoms): 33 to 39 s each on 4 vCPUs (Intel Xeon).", "PBEsol test for moments, in VASP, 3 runs (140 atoms): 1,861 to 1,958 s each on 32 vCPUs (AMD EPYC, Intel Xeon).", "PBEsol relaxation, in VASP, 5 runs (140 atoms): 1,266 to 6,876 s each on 32 vCPUs (AMD EPYC, Intel Xeon).", "r²SCAN single point with optical matrix elements, in VASP, 3 runs (140 atoms): 9,906 to 21,329 s each on 32 vCPUs (AMD EPYC, Intel Xeon).", "PBEsol single point with optical matrix elements, in VASP, 3 runs (140 atoms): 4,582 to 6,901 s each on 32 vCPUs (AMD EPYC, Intel Xeon).", "LDA single point with optical matrix elements, in VASP, 3 runs (140 atoms): 2,971 to 6,041 s each on 32 vCPUs (AMD EPYC)."]}